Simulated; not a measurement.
{"formula": "CrSnF4", "space_group": "C2/c", "property": "magnetic ordering temperature, exchange couplings and magnons", "method": {"name": "r²SCAN+U (U = 1 eV on Cr) fit to collinear orders' energies, with a classical Monte Carlo", "program": "The DFT code and UppASD 6.0.2", "known_error": "On oxides and fluorides with a U it was mostly too low, and came within a quarter of the measured ordering temperature for 7 of 9 in our first test but only 1 of 11 in a second, where it gave 0.1 to 2 times the measured one, and it was far too high for a ferromagnetic iodide."}, "notes": ["The couplings are from the energies of collinear orders, with the relaxed crystal held. 19 runs were made, in cells of up to 24 atoms. The k-meshes have 24 to 48 points.", "The Curie–Weiss temperature is much rougher than an ordering temperature, and can have the wrong sign where couplings compete.", "A coupling's neighbours are the number of such pairs that an atom of its first site has, on average.", "With the same couplings, quantum spins S would have mean-field and Curie–Weiss temperatures (S + 1)/S times as large as these classical ones.", "With a U the couplings and magnons may still be too strong. Classical spins order too low, which can hide that in the temperature.", "The values leave out spin–orbit coupling.", "The remaining notes are on the crystal's structure and ground state.", "In our tests on five chlorides and bromides, the gap in r²SCAN with a U was up to 1.5 eV too narrow. We have tested no fluoride, whose gap may be several eV too narrow.", "r²SCAN+U can choose the wrong magnetic order, or give one to a crystal that really has none."], "structure": {"cell": {"a": 7.226, "b": 11.139, "c": 5.524, "beta": 127.89}, "sites": [["Cr", "4e", 0, 0.1029, 0.25], ["Sn", "4e", 0, 0.6322, 0.25], ["F", "8f", 0.157, 0.225, 0.1655], ["F", "8f", 0.2161, 0.0164, 0.7675]], "relaxed_in": "r²SCAN+U (U = 1 eV on Cr)", "starting_structure": "a calculated one from the Alexandria database"}, "values": {"curie_temperature_K": 11, "mean_field_temperature_K": 20, "curie_weiss_temperature_K": 20, "model_keeps_the_order": true, "magnon_bandwidth_meV": 4.8, "spin_wave_stiffness_meV_Å2": 5.5, "exchange_stiffness_pJ_per_m": 0.1, "mean_spins_with_what_they_induce_μB": {"Cr": 4.0}, "chief_couplings": [{"pair": "Cr–Cr", "distance_Å": 3.59, "neighbours": 2, "J_meV": 2.08}, {"pair": "Cr–Cr", "distance_Å": 4.38, "neighbours": 2, "J_meV": 0.28}, {"pair": "Cr–Cr", "distance_Å": 5.52, "neighbours": 2, "J_meV": 0.03}, {"pair": "Cr–Cr", "distance_Å": 5.81, "neighbours": 2, "J_meV": 0.03}, {"pair": "Cr–Cr", "distance_Å": 6.37, "neighbours": 2, "J_meV": 0.0}, {"pair": "Cr–Cr", "distance_Å": 6.61, "neighbours": 2, "J_meV": 0.07}, {"pair": "Cr–Cr", "distance_Å": 6.64, "neighbours": 4, "J_meV": 0.03}, {"pair": "Cr–Cr", "distance_Å": 7.08, "neighbours": 4, "J_meV": 0.02}, {"pair": "Cr–Cr", "distance_Å": 7.23, "neighbours": 2, "J_meV": 0.03}]}, "ground_state": {"method": "r²SCAN+U", "program": "dft", "energy_above_hull_meV_per_atom": 159, "magnetic_order": "ferromagnetic"}, "notes_on_the_results": {"notes": ["They are fitted to E = −Σ J e·e over pairs of unit vectors, so a positive J favours parallel spins. There are 9 couplings, out to 7.2 Å, which take in those of longer bonds. The fit misses the energies by 0.00 meV per spin, where those energies span 4.8 meV per spin.", "All of one atom's couplings add up to: Cr +5.23 meV.", "In the model this order is stable against every small turn, so no spiral, canting or other order lies lower.", "The magnons are from linear spin-wave theory without anisotropy. Their stiffness is the geometric mean of three principal values that run from 2.8 to 10.0 meV Å².", "The remaining notes are on the crystal's structure and ground state.", "Another structure of this formula, one from Alexandria in space group C2/c too but with its atoms arranged differently, lies 76 meV per atom below the crystal."]}, "run_times": {"this_property": ["r²SCAN+U single point, 10 runs (spin-polarised): from 14 s (12 atoms, 48 k-points) to 38 s (24 atoms, 24 k-points) on 4 vCPUs (AMD EPYC), summing to 4.2 min.", "r²SCAN+U single point, 9 runs (24 atoms, spin-polarised): from 5 s (24 k-points) to 19 s (32 k-points) on 16 vCPUs, summing to 95 s.", "UppASD, classical Heisenberg Monte Carlo temperature scan with the model's ground state and spin waves (2 spins and 22 couplings per cell, supercells of some thousands of spins): 15 s on 16 vCPUs (Intel Xeon).", "Together these used 46 vCPU-minutes."]}}